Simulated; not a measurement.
{"formula": "BaTiSi3O9", "space_group": "P-6c2", "property": "the elastic constants, and the bulk, shear and Young's moduli", "method": {"name": "small strains, starting from the crystal as relaxed in BEEF-vdW", "program": "VASP 6.6.1", "run_in": "BEEF-vdW", "as_run": ["VASP strained the relaxed crystal, in BEEF-vdW."], "in_general": "The cell is strained slightly along each independent direction, its atoms are relaxed, and the elastic constants are read from the stresses, in the ground state's own method and magnetic order. The moduli are Hill's means for a dense polycrystal at 0 K. They say how a perfect crystal gives at first, and nothing of when it yields or breaks. Our DFT code, VASP or ABINIT gives the forces and stresses, and our own scripts fit the constants to them. Outside our DFT code they also relax the atoms, and they correct VASP's stress for its cutoff."}, "notes": ["VASP strained the relaxed crystal, in BEEF-vdW."], "structure": {"cell": {"a": 6.731, "c": 9.876}, "sites": [["Ba", "2a", 0, 0, 0], ["Ti", "2c", "1/3", "2/3", 0], ["Si", "6k", 0.4496, 0.0454, 0.25], ["O", "6k", 0.4128, 0.2717, 0.25], ["O", "12l", 0.0954, 0.4219, 0.1132]], "relaxed_in": "BEEF-vdW", "starting_structure": "a measured one from the Crystallography Open Database"}, "values": {"bulk_modulus_in_GPa": 107, "shear_modulus_in_GPa": 57, "Young's_modulus_in_GPa": 145}, "notes_on_the_results": {"notes": ["Elastic constants in GPa (atoms relaxed under strains of about 1%, x along a and y in the plane of a and b): C₁₁ = 177, C₁₂ = 59.1, C₁₃ = 72.3, C₃₃ = 202, C₄₄ = 54.2.", "A polycrystal, by Hill's mean: bulk modulus 107 GPa, shear modulus 56.9 GPa, Young's modulus 145 GPa, Poisson's ratio 0.27."]}, "run_times": {"this_calculation": ["The learned potential PET-OMat, finite-difference Hessian to precondition DFT's relaxation, 5 runs (28 atoms): 10 to 21 s each on 4 vCPUs, summing to 67 s.", "VASP, BEEF-vdW relaxation in a fixed cell for the elastic constants, 5 runs (28 atoms, 75 k-points): from 2.5 min (3 steps) to 14 min (4 steps) on 32 vCPUs, summing to 35 min.", "Together these used 19 vCPU-hours."]}}